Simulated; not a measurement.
{"formula": "FeSi2", "space_group": "Cmce", "property": "point defect", "of": {"defect": "P on Si's site", "site": ["Si", "16g", 0.1282, 0.2265, 0.4506]}, "method": {"name": "HSE06 supercell at one k-point, with the atoms relaxed from where r²SCAN left them after a search in PBEsol, and corrected for its size, with r²SCAN's changes of energy in a larger supercell of 144 atoms", "program": "VASP 6.6.1, with our DFT code for the band gap and the permittivities, and pydefect 0.10.1 for the correction", "known_error": "Twenty donors' levels were 0.13 eV from measured ones on average, but the eight deeper than 0.1 eV were 0.3 off and the worst 1.2; those tests had no larger supercell and no relaxation in the hybrid."}, "notes": ["Only the nearest neighbours are listed, so longer bonds may be left out. An element's sites are numbered in the order in which the structure lists them.", "HSE06 may make the gap of a non-magnetic compound of Fe far too wide, as it does pyrite's by over 1 eV, so levels may lie nearer one edge or both than is given.", "The remaining notes are on the crystal's structure and ground state.", "In an intermetallic compound, boride, carbide or silicide of a transition metal, the gap in r²SCAN can be too wide as well as too narrow."], "caution": "Some of these results are doubtful; see the notes after them.", "values": {"host_band_gap_eV": 1.62}, "structure": {"cell": {"a": 9.815, "b": 7.704, "c": 7.755}, "sites": [["Fe", "8d", 0.2168, 0, 0], ["Fe", "8f", 0, 0.1932, 0.1878], ["Si", "16g", 0.1267, 0.0444, 0.727], ["Si", "16g", 0.1282, 0.2265, 0.4506]], "relaxed_in": "r²SCAN", "starting_structure": "a measured one from the Crystallography Open Database"}, "ground_state": {"method": "r²SCAN", "program": "our DFT code", "energy_above_hull_meV_per_atom": 0, "magnetic_order": "none"}, "notes_on_the_results": {"notes": ["Charges from +1 to −1 were calculated, in a supercell of 72 atoms whose images lie 9.8 Å apart. There, at one mean-value k-point, away from Γ, VASP relaxed 38 defect structures with PBEsol, and then, with r²SCAN, the best at each charge that the defect held. A relaxation stops, often at its first step in the second functional, once it is predicted to gain under 4 meV more in the first or 8 meV in the second, and that gain is counted. One that runs out of steps may have up to 50 meV left. The size correction (after Kumagai and Oba) uses a static permittivity of 38 to 40 by axis. Each of two sites of Si had its own search through the charges. The numbers here are for the site Si2, on which the defect costs least in r²SCAN, to within 0.05 eV, at a charge of 0.", "VASP then relaxed the perfect cell and two of the defect's structures in HSE06, on the same lattice. The perfect cell's atoms moved by up to 0.02 Å, which gained 0.04 eV, and the defect's structures were given the same moves beforehand. The valence-band top is the perfect cell's highest level, moved by r²SCAN's step from its k-point to the true top. The gap of 1.62 eV is HSE06's by our DFT code on r²SCAN's structure, plus the 0.02 eV by which relaxing widened it at the cell's k-point.", "A carrier that is widely spread in r²SCAN isn't shown to be localised in the hybrid. In so small a cell its exchange with itself and the size correction then make its level too deep, so that isn't settled.", "With r²SCAN, VASP also relaxed the states that are stable or nearly so in a larger supercell, of 144 atoms whose images lie 12.5 Å apart, and corrected them likewise. That changed their energies by +0.01 eV at +1 and −0.02 eV at 0. HSE06 wasn't run in that cell, and its energies at those charges are given the same changes.", "As the Fermi level rises through the gap, the defect's charge seems to go from +1 to 0. (+1/0) isn't settled, and came out 0.93 eV above the valence-band top and 0.69 eV below the conduction-band bottom. No negative state was found to be stable in the gap.", "Counting from the valence-band top, the study from r²SCAN's energies, in HSE06's gap of 1.60 eV on r²SCAN's structure, has (+1/0) at 1.46 eV.", "At a charge of +1, it has 4 Fe at 2.24 to 2.37 Å and 5 Si at 2.47 to 2.61 Å, where Si had 4 Fe at 2.30 to 2.42 Å and 5 Si at 2.47 to 2.57 Å. At a charge of 0, with one unpaired electron, it has 4 Fe at 2.23 to 2.36 Å and 5 Si at 2.47 to 2.61 Å, where Si had 4 Fe at 2.30 to 2.42 Å and 5 Si at 2.47 to 2.57 Å.", "The defect's own relaxation in HSE06 gained 0.00 eV at +1 and 0.02 eV at 0.", "The following capture's numbers are only for information, and aren't settled, since its level isn't. At a charge of 0 the defect can capture a hole from the valence-band top, which frees 0.93 eV. The atoms then move, by 0.8 amu^½ Å in mass-weighted distance, and give 0.13 eV to phonons, so the emission peaks at 0.79 eV. Of that relaxation, 0.04 eV is the correction for the cell's size, mostly for the ions' polarisation beyond it. The motion and its forces are only those within the cell. By the forces that set off that motion, the phonons' mean energy is 40 meV, and so the Huang–Rhys factor is 3.3. That makes the band 0.17 eV wide at half its height in the cold, and 0.21 eV at 300 K. The two states' parabolas cross 1.2 eV up, which is the classical barrier to capture without light. Any error in HSE06's gap passes into these energies.", "At a charge of 0 the host's own atoms have taken moments in the hybrid, which the runs without spin lack. That can make it far too stable, so these levels and energies can't be trusted. This method has missed carriers that trap themselves on low-spin Co in its oxides, so it may miss one on Fe here, and a level near a band edge may in truth be deeper. At a charge of −1 the extra electrons spread widely from each of the search's usual starting structures that settled in PBEsol, whose conduction band lies too low. A DX centre isn't ruled out.", "The levels on the other site are only for information, and are from r²SCAN's energies in the first supercell, counted from HSE06's valence-band top. On Si1 it costs 0.06 eV more in mid-gap, and has (+1/0) not settled. So a lower state on another site may have been missed."]}, "run_times": {"this_property": ["Our DFT code, r²SCAN single point (24 atoms, 36 k-points): 13 s on 4 vCPUs (AMD EPYC).", "Our DFT code, HSE06 single point with band energies (24 atoms, 64 k-points, bands at 4 k-points): 3.9 min on 16 vCPUs (AMD EPYC).", "Our DFT code, r²SCAN single point with band energies (24 atoms, 64 k-points, bands at 4 k-points): 18 s on 4 vCPUs (AMD EPYC).", "Our DFT code, r²SCAN DFPT Γ-point phonons, permittivity and Born charges with their ground state (24 atoms, 72 k-points, further k-points of its own for the field's response): 91 s on 16 vCPUs (AMD EPYC).", "pydefect, finite-size charge corrections, 40 runs: 2 to 4 s each on 4 vCPUs, summing to 89 s.", "Its runs, timed or not, include those on the perfect crystal, and the semilocal search for the defect's structures."]}}